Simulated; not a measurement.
{"formula": "VCoIr2", "space_group": "P4/mmm", "property": "Bader charges", "method": {"name": "r²SCAN, with Bader's analysis of the density", "program": "our DFT code", "known_error": "In our tests on over 100 crystals, our DFT code's and VASP's mean charges of an element differed by 0.01 e in the median, and by about 0.3 e at most, in perchlorates, where our DFT code's match a calculation with all the electrons."}, "notes": ["A Bader charge is not an oxidation state: in a salt it's usually smaller, and in an alloy it also counts how the atoms share the space.", "Our own script averages the atoms' charges, and gives any maximum of the density on a bond between two like atoms of a non-metal or metalloid to those atoms.", "Electrons between the atoms, as in an electride, count as an atom's unless the density has a maximum there.", "The values leave out spin–orbit coupling.", "The remaining notes are on the crystal's structure and ground state.", "r²SCAN puts the magnetic metals Cr, Fe and Co too low in energy beside many of their compounds, so one that has been made can seem unstable, most of all where that element is among its competing phases.", "r²SCAN can give a metal moments that are too large, or that the real one lacks, and can choose the wrong order."], "structure": {"cell": {"a": 3.788, "c": 3.61}, "sites": [["V", "1a", 0, 0, 0], ["Co", "1c", 0.5, 0.5, 0], ["Ir", "2e", 0, 0.5, 0.5]], "relaxed_in": "r²SCAN", "starting_structure": "a calculated one from the Alexandria database"}, "values": {"mean_charges_e": {"V": 1.35, "Co": 0.21, "Ir": -0.78}, "mean_basin_volumes_Å3": {"V": 8.5, "Co": 10.2, "Ir": 16.6}}, "ground_state": {"method": "r²SCAN", "program": "our DFT code", "energy_above_hull_meV_per_atom": 44, "magnetic_order": "antiferromagnetic"}, "run_times": {"this_property": ["Our DFT code, r²SCAN single point with Bader charges (8 atoms, 882 k-points, spin-polarised): 64 s on 4 vCPUs (AMD EPYC)."]}}